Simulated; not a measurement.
{"formula": "Cu2WS4", "space_group": "I-42m", "property": "point defect", "of": {"defect": "interstitial W"}, "method": {"name": "HSE06 supercell at one k-point, with the atoms held where r²SCAN+rVV10 left them after a search in PBEsol, and corrected for its size", "program": "VASP 6.6.1, with our DFT code for the band gap and the permittivities, and pydefect 0.10.1 for the correction"}, "notes": ["Charges from +6 to −4 were calculated, in a supercell of 56 atoms whose images lie 10.8 Å apart. There, at one mean-value k-point, away from Γ, VASP relaxed 32 defect structures with PBEsol, and then, with r²SCAN+rVV10, the best at each charge that the defect held. A relaxation stops, often at its first step in the second functional, once it is predicted to gain under 4 meV more in the first or 8 meV in the second, and that gain is counted. One that runs out of steps may have up to 50 meV left. The size correction (after Kumagai and Oba) uses a static permittivity of 5.0 to 7.5 by axis.", "Where W has a partly filled d or f shell, its levels are less sure, since its structures and spins come from semilocal functionals, and a hybrid too can misplace such a shell.", "Each charge's spin was chosen at a k-point that splits degenerate levels, and in PBEsol unless another came close there, so a higher one may be the true one. Only its likeliest places were calculated, so a lower one may have been missed. Only the nearest neighbours are listed, so longer bonds may be left out.", "The remaining notes are on the crystal's structure and ground state.", "r²SCAN+rVV10 puts Cu's and Ag's filled d levels too high, so such a compound's gap is typically 0.6 to 1.1 eV too narrow, and can close."], "caution": "Some of these results are doubtful; see the notes after them.", "values": {"host_band_gap_eV": 2.33, "stable_charges": [2, 1, 0, -1], "transition_levels": [{"charges": "+2/+1", "above_valence_band_eV": 0.72, "below_conduction_band_eV": 1.61}, {"charges": "+1/0", "above_valence_band_eV": 1.34, "below_conduction_band_eV": 0.99}, {"charges": "0/-1", "above_valence_band_eV": 1.73, "below_conduction_band_eV": 0.6}]}, "structure": {"cell": {"a": 5.393, "c": 10.119}, "sites": [["Cu", "4c", 0, 0.5, 0], ["W", "2a", 0, 0, 0], ["S", "8i", 0.239, 0.239, 0.1274]], "relaxed_in": "r²SCAN+rVV10", "starting_structure": "a measured one from the Crystallography Open Database"}, "ground_state": {"method": "r²SCAN+rVV10", "program": "our DFT code", "energy_above_hull_meV_per_atom": 39, "magnetic_order": "none"}, "repeats": [{"of": "the study of a defect in HSE06", "report": ["Our DFT code repeated one HSE06 run for each charge that counts, on the structure that was picked from VASP's runs, with its own PAW files. Counting from the valence-band top, it has (+2/+1) at 0.76 eV (0.72 eV); (+1/0) at 1.38 eV (1.34 eV); (0/−1) at 1.71 eV (1.73 eV). VASP's values are in brackets. The gap, the step from the supercell's k-point to the true valence-band top and the permittivity weren't repeated. Our DFT code's orbitals weren't examined, so VASP's runs decide which states count."], "run_times": {"this_calculation": ["Our DFT code, HSE06 single point, 7 runs (1 k-point): from 52 s (57 atoms) to 3.6 min (57 atoms, spin-polarised, charged cell) on 16 vCPUs (AMD EPYC), summing to 13 min.", "pydefect, finite-size charge corrections, 5 runs: 2 s each on 4 vCPUs (AMD EPYC), summing to 10 s.", "Our DFT code, r²SCAN+rVV10 single point with band energies (7 atoms, 147 k-points, bands at 26 k-points): 9 s on 4 vCPUs (AMD EPYC).", "Together these used 3.5 vCPU-hours."]}}], "notes_on_the_results": {"notes": ["VASP then ran HSE06 on six of the defect's structures and on the perfect cell, with the atoms held. Those are the states that were stable in r²SCAN or might become so, with any other spin that lay lowest in PBEsol but that neither of the two could hold, and the hybrid hasn't tested any other charge. The valence-band top is the perfect cell's highest level, moved by r²SCAN's step from its k-point to the true top, and the gap of 2.3 eV is HSE06's by our DFT code. These values leave out spin–orbit coupling, which narrows the ground state's gap by 0.02 eV.", "As the Fermi level rises through the gap, the defect's charge goes from +2 to +1, then 0, then −1. (+2/+1) lies 0.72 eV above the valence-band top and 1.61 eV below the conduction-band bottom. (+1/0) lies 1.34 eV above the valence-band top and 0.99 eV below the conduction-band bottom. (0/−1) lies 1.73 eV above the valence-band top and 0.60 eV below the conduction-band bottom.", "Counting from the valence-band top, the study from r²SCAN+rVV10's energies, in the same gap, has (+2/+1) at 0.66 eV; (+1/0) at 1.25 eV; (0/−1) at 1.62 eV.", "At a charge of +2, with two unpaired electrons and 73% of the atoms' spin on one W, it has 6 S at 2.43 to 2.69 Å, 1 W at 2.63 Å and 2 Cu at 2.67 Å. At a charge of +1, with one unpaired electron and 69% of the atoms' spin on one W, it has 6 S at 2.42 to 2.69 Å, 1 W at 2.55 Å and 2 Cu at 2.73 Å. At a charge of 0, it has 6 S at 2.39 to 2.73 Å, 1 W at 2.51 Å and 2 Cu at 2.71 Å. At a charge of −1, with one unpaired electron and 73% of the atoms' spin on three W, it has 4 S at 2.25 to 2.36 Å and 1 W at 2.73 Å.", "In r²SCAN another spin lay about as low at a charge of +1. The hybrid may not have been run with that spin, so such a charge may be more stable than it seems here."], "on_the_method": {"known_error": "This sort of defect wasn't checked systematically, but donors' levels deeper than 0.1 eV were 0.3 eV from measured ones on average, and anion vacancies' 0.5 eV."}}, "run_times": {"this_property": ["Our DFT code, r²SCAN single point, 2 runs (7 atoms): 7 s (75 k-points) and 10 s (245 k-points) on 4 vCPUs (AMD EPYC).", "Our DFT code, r²SCAN single point with band energies, 3 runs (7 atoms, 75 k-points): from 9 s (bands at 12 k-points) to 14 s (bands at 63 k-points) on 4 vCPUs (AMD EPYC), summing to 34 s.", "Our DFT code, HSE06 single point with band energies (7 atoms, 75 k-points, bands at 5 k-points): 45 s on 16 vCPUs (AMD EPYC).", "Our DFT code, r²SCAN single point with band energies (7 atoms, 147 k-points, bands at 4 k-points): 9 s on 4 vCPUs (AMD EPYC).", "Our DFT code, r²SCAN DFPT Γ-point phonons, permittivity and Born charges with their ground state (7 atoms, 5×5×5 k-mesh, further k-points of its own for the field's response): 22 s on 16 vCPUs (AMD EPYC).", "pydefect, finite-size charge corrections, 45 runs: 2 to 3 s each on 4 vCPUs (AMD EPYC), summing to 1.7 min.", "Its runs, timed or not, include those on the perfect crystal, and the semilocal search for the defect's structures."]}}